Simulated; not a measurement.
{"formula": "CuCoSe6", "space_group": "P-1", "property": "plasma frequency and Fermi velocity", "method": {"name": "r²SCAN", "program": "The DFT code and BoltzTraP2 26.3.1", "known_error": "In our tests on 28 metals, its plasma frequencies missed the measured ones by 13% in the median and were mostly too high, most of all in the magnets Fe and FeSn, at 1.7 and 2.6 times the measured."}, "notes": ["The sums over the Fermi surface are at 300 K, without spin–orbit coupling. The plasma frequency is Drude's, unscreened. All electrons are taken to have one mean free path λ, which isn't calculated. Correlations that make electrons heavier are left out.", "The remaining notes are on the crystal's structure and ground state.", "r²SCAN puts Cu's and Ag's filled d levels too high, so such a compound's gap is typically 0.6 to 1.1 eV too narrow, and can close."], "caution": "Some of these results are doubtful; see the notes after them.", "values": {"plasma_frequency_eV": 1.07, "rms_fermi_velocity_1e5_m_per_s": 3.01, "resistivity_times_mean_free_path_1e-16_ohm_m2": 138, "lowest_plasma_frequency_eV": 0.42, "highest_plasma_frequency_eV": 1.59, "resistivity_times_mean_free_path_along_best_axis_1e-16_ohm_m2": 66.2, "resistivity_times_mean_free_path_along_worst_axis_1e-16_ohm_m2": 719}, "structure": {"cell": {"a": 5.817, "b": 5.817, "c": 6.061, "alpha": 113.97, "beta": 107.41, "gamma": 91.03}, "sites": [["Cu", "1a", 0, 0, 0], ["Co", "1e", 0.5, 0.5, 0], ["Se", "2i", 0.0883, 0.566, 0.8773], ["Se", "2i", 0.3426, 0.0731, 0.8762], ["Se", "2i", 0.4288, 0.3434, 0.5478]], "relaxed_in": "r²SCAN", "starting_structure": "a calculated one from the Alexandria database"}, "ground_state": {"method": "r²SCAN", "program": "dft", "energy_above_hull_meV_per_atom": 80, "magnetic_order": "none"}, "notes_on_the_results": {"notes": ["The plasma frequency is 1.59 eV at 2° from [1−1−1], 0.85 at 19° from b and 0.42 at 21° from [101], with a root mean square of 1.07. On their own k-mesh, these sums have 0.11 states per eV and atom at the Fermi level.", "The resistivity times λ is 66.2 × 10⁻¹⁶ Ω m² at 3° from [1−1−1], 193 at 17° from b and 719 at 22° from [101], with a harmonic mean of 138.", "A check of the slopes at some points suggests that the interpolation makes the plasma frequency about 4% too low.", "In this method it has few carriers, whose number rests on a slight overlap of the bands, so these figures are only rough."]}, "run_times": {"this_property": ["r²SCAN single point with band energies, 18 runs (8 atoms, 294 k-points): from 17 s (bands at 197 k-points) to 46 s (bands at 1,717 k-points) on 16 vCPUs (AMD EPYC), summing to 9.6 min.", "BoltzTraP2, band interpolation and Boltzmann transport, 3 runs (8 atoms, 2 bands): from 3 s (197 irreducible k-points) to 11 s (1,666 irreducible k-points) on 4 vCPUs (AMD EPYC), summing to 17 s.", "BoltzTraP2, band interpolation and Boltzmann transport, 2 runs (8 atoms, 2 bands): 50 s (4,789 irreducible k-points) and 10 min (13,730 irreducible k-points) on 32 vCPUs.", "Together these used 8.6 vCPU-hours."]}}